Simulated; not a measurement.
{"step": "Ir(CH2CHCH2)(CO)2* → Ir(CO)2* + CH2CHCH2*", "face": "IrAl(110)", "about": "Part of a network of reactions for the thermal atomic layer deposition of IrAl on itself. The slab was cut from the crystal at rev-vdW-DF2's lattice (a = 3.006 Å), and is 6.5 Å thick, with its lowest 50% of atoms held and Al and Ir outermost. In rev-vdW-DF2 it had the lowest surface energy, by only 1 to 3%, of 8 endings of 5 low-index faces that aren't polar, each in its smallest cell, at chemical potentials midway between those of the film's equilibria with its two neighbouring solids. In rev-vdW-DF2's tests of this slab with Cl, CO and an adatom, a finer k-mesh than the energies' moved an energy of adsorption by up to 0.04 eV (2.2%), a wider cell (where the site was the same) by 0.02 eV (1.0%), and more held layers by 0.08 eV (4.1%), where the percentages are of those energies' mean size.", "method": "Plane-wave PAW DFT in our DFT code. rev-vdW-DF2 made the structures and vibrations, from starts that learned potentials proposed, and r²SCAN+rVV10, optB88-vdW and RPBE are single points on those structures. optB88-vdW is close kin to rev-vdW-DF2, so their agreement shows little, and RPBE has no dispersion, so it binds large fragments too weakly. A star marks what is adsorbed. Each fragment is alone in its cell on a clean face, where a film that grows is crowded and rough. Energies are electronic, with no zero-point energy unless they say so. The slab is Al32Ir32, with its lowest 32 atoms held, in a cell of 1.02 nm² by 25 Å, with a dipole correction. Its k-mesh is 2×2 shifted for structures and 3×3 for energies, which are extrapolated from a Gaussian smearing of 0.2 eV. Each energy had a search for lower electronic states. rev-vdW-DF2's also tested for a magnet, and the other methods have spin only where it found one. Wavenumbers are with the slab held still, so by the reduced mass the stretch of a bond to one of its atoms is too low, by up to about half where that atom is much the lighter. Reactants and products are each at their lowest found, and apart, from runs that aren't among those timed here. Atoms count as bonded within 1.22 times the sum of their covalent radii plus 0.1 Å, and hollows of different stacking aren't told apart.", "search": "The learned potential PET-MAD began 32 scans, and refined the lowest, which it also tried at 24 other places. Another learned potential climbed from 32 copies of the lowest tops. DFT tried 3 of the lowest paths, and a lower one may exist. Moves between sites and conformers are taken to be faster than the step. One calculator jumped between all these structures, which is the likely cause of any warning on its trajectory's energy.", "known_errors": ["Against 15 barriers of small molecules on Ru, Rh, Ir and NiAl, derived from measurements (three are those of functionals that match molecular beams, one of them RPBE), the mean absolute error was 0.41 eV (46% of the mean size) in rev-vdW-DF2, 0.50 (55%) in r²SCAN+rVV10, 0.35 (39%) in optB88-vdW and 0.16 (18%) in RPBE. On average rev-vdW-DF2 put the 7 from the gas 0.56 eV (77%) too low, the 5 splittings on the surface 0.29 eV (31%) too low and the 3 recombinations 0.28 eV (22%) too high. In rev-vdW-DF2, 29 differences between them of over 0.2 eV (0.87 on average) were 58% off, and 86% had the right sign. So rev-vdW-DF2 missed our pass mark (0.2 eV and 25%, with differences under 50% off and 85% right in sign). RPBE met it. Trends between faces are barely tested. No measured case had a halogen, a precursor or a large ligand, or was on Mo or a silicide.", "In all 26 whole reactions that were checked against tabulated enthalpies (of metal halides, carbonyls and RuO₄), all four methods put the way from the gaseous precursor to the film too far uphill, by a mean 1.6 to 1.9 eV a molecule (47% to 57% of the mean size). Their spread doesn't show this error, and how it's shared among the steps is unknown.", "A random 162 steps were searched again on PET-MAD alone, about three times as hard and from another seed. In rev-vdW-DF2 its top was over 0.1 eV lower (about 14% of a typical barrier) in 24, and that much higher in 11. Only 10 of the lower ones were converged saddles that lead to the products, and those were at most 0.5 eV lower.", "As a test of the program alone, VASP made r²SCAN+rVV10 single points on the same structures for 1099 steps of smaller fragments without spin. Its barriers differed from our DFT code's by a mean 0.004 eV (0.6% of their mean size), and by at most 0.03."], "outcome": "The top is a saddle that was converged on DFT's forces, with a negative curvature along its mode. DFT relaxations from its two sides gave the structures before and after it. Those could stop at 0.05 eV/Å, so either may be a shelf and no true minimum.", "top_above_the_reactants_eV": {"rev-vdW-DF2": 0.9, "r²SCAN+rVV10": 1.05, "optB88-vdW": 0.81, "RPBE": 1.11, "range": "0.30 eV, 31% of their mean size (0.24 eV without RPBE)"}, "reaction_energy_eV": {"rev-vdW-DF2": -0.08, "r²SCAN+rVV10": -0.08, "optB88-vdW": -0.12, "RPBE": -0.11, "range": "0.04 eV, of values near zero (0.04 eV without RPBE)", "signs": "agree"}, "rates": {"about": "By transition-state theory, at kT/h over the highest in free energy of the top and the two sides, with no tunnelling, diffusion or count of equivalent paths. Where two fragments meet, a constant is per site, and is to be multiplied by both coverages. The adsorbate's atoms vibrate harmonically on a rigid slab, with imaginary modes and those under 50 cm⁻¹ raised to that, which understates the entropy of what is loosely bound.", "°C": [200, 300, 400], "forward": {"rev-vdW-DF2_zero_point_change_to_the_top_eV": -0.08, "rev-vdW-DF2_prefactor_over_the_top_at_300_°C_per_s": "1.4e+13", "log10_rate_constant_per_s": {"rev-vdW-DF2": [4.3, 5.9, 7.1], "r²SCAN+rVV10": [2.8, 4.6, 6.0], "optB88-vdW": [5.3, 6.8, 7.8], "RPBE": [2.1, 4.1, 5.5], "range": [3.2, 2.7, 2.3], "range_without_RPBE": [2.5, 2.2, 1.8]}}, "backward": {"rev-vdW-DF2_zero_point_change_to_the_top_eV": -0.06, "rev-vdW-DF2_prefactor_over_the_top_at_300_°C_per_s": "1.6e+12", "log10_rate_constant_per_s": {"rev-vdW-DF2": [2.3, 4.1, 5.3], "r²SCAN+rVV10": [0.8, 2.8, 4.2], "optB88-vdW": [2.9, 4.6, 5.7], "RPBE": [-0.2, 2.0, 3.5], "range": [3.1, 2.6, 2.2], "range_without_RPBE": [2.1, 1.8, 1.5]}}}, "in_rev-vdW-DF2": {"apart": {"Ir(CH2CHCH2)(CO)2*": "Ir to 1 Al and 2 Ir; C to 1 Ir (×2)", "Ir(CO)2*": "Ir to 2 Al and 2 Ir", "CH2CHCH2*": "C to 1 Ir (×3)"}, "along_the_path": {"before": {"eV_against_the_top_on_the_structures_mesh": -0.83, "parting_Ir1–C7_Å": 2.2, "bonded": "Ir to 2 Al and 2 Ir; C to 1 Ir (×3)"}, "top": {"eV_against_the_top_on_the_structures_mesh": 0.0, "parting_Ir1–C7_Å": 3.4, "bonded": "Ir to 2 Al and 2 Ir; C to 1 Ir (×3)"}, "after": {"eV_against_the_top_on_the_structures_mesh": -0.26, "parting_Ir1–C7_Å": 4.54, "bonded": "Ir to 2 Al and 2 Ir; C to 1 Ir (×3); C to 1 Al (×2)"}}, "at_the_top": {"bonds_to_the_slab_Å": {"Ir1–Al(s)": [2.39, 2.41], "Ir1–Ir(s)": [2.76, 2.78], "C2–Ir(s)": [2.21], "C10–Ir(s)": [2.06], "C12–Ir(s)": [2.06]}, "own_bonds_Å": {"C2–C5": 1.47, "C5–C7": 1.35, "Ir1–C10": 2.03, "C10–O11": 1.19, "Ir1–C12": 2.03, "C12–O13": 1.18}, "bader_charge_e": -1.5, "bader_charges_e": {"Ir1": -0.69, "C2": -0.11, "C5": -0.09, "C7": -0.07, "C10": 0.76, "O11": -1.08, "C12": 0.76, "O13": -1.08}, "work_function_eV": {"clean": 5.22, "with_it": 5.36}, "d_band_centre_of_the_bonded_atoms_when_clean_eV": -1.69, "largest_move_of_a_slab_atom_Å": 0.23, "wavenumbers_cm-1": "59i 53 64 70 81 107 134 145 167 199 208 239 246 353 405 410 425 439 470 491 638 722 849 911 958 1006 1060 1174 1248 1371 1413 1566 1773 1796 2950 2963 2967 3050 3114", "structure_Å": "Ir1 0.00 0.00 1.60; C2 -0.24 -3.85 2.09; H3 0.50 -3.16 2.51; H4 0.01 -4.88 2.39; C5 -1.60 -3.51 2.53; H6 -2.35 -4.31 2.44; C7 -2.01 -2.33 3.05; H8 -3.04 -2.14 3.33; H9 -1.29 -1.52 3.24; C10 1.72 -1.03 1.95; O11 2.31 -1.27 2.95; C12 -1.62 1.17 1.94; O13 -2.13 1.58 2.93; Al(s) 0.98 1.35 -0.12; Al(s) -0.94 -1.40 -0.12; Ir(s) 1.80 -1.28 -0.09; Ir(s) -1.79 1.22 -0.11; Ir(s) -0.01 -3.81 -0.11"}}, "run_times": ["a search for a fragment's poses with the learned potential PET-MAD (77 atoms): 963 s on 16 vCPUs (Intel Xeon).", "a search for a step's saddles with the learned potential PET-MAD (77 atoms): 812 s on 16 vCPUs (AMD EPYC).", "rev-vdW-DF2 search for a saddle and its ends in our DFT code, with the learned potential PET-MAD choosing the steps, 2 runs (77 atoms): 105 to 2,452 s each on 16 vCPUs (AMD EPYC, Intel Xeon).", "rev-vdW-DF2 relaxation of a slab in our DFT code (64 atoms): 18 s on 16 vCPUs (AMD EPYC).", "rev-vdW-DF2 single point on a slab in our DFT code, with a search for lower electronic states, 3 runs (64 to 77 atoms): 13 to 187 s each on 16 vCPUs (AMD EPYC).", "r²SCAN+rVV10 single point on a slab in our DFT code, with a search for lower electronic states, 2 runs (64 to 77 atoms): 79 to 686 s each on 16 vCPUs (AMD EPYC, Intel Xeon).", "optB88-vdW single point on a slab in our DFT code, with a search for lower electronic states, 2 runs (64 to 77 atoms): 30 to 38 s each on 16 vCPUs (AMD EPYC).", "RPBE single point on a slab in our DFT code, with a search for lower electronic states, 2 runs (64 to 77 atoms): 19 to 80 s each on 16 vCPUs (AMD EPYC, Intel Xeon).", "searches for saddles and their ends with a learned potential, and not DFT (77 atoms): 9 s on one shared H100.", "rev-vdW-DF2 force constants of an adsorbate by finite differences in our DFT code, 3 runs (77 atoms): 252 to 456 s each on 16 vCPUs (AMD EPYC, Intel Xeon)."]}